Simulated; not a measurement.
{"formula": "Cu2AlF6", "space_group": "Pnnm", "property": "magnetic ground state among collinear orders", "method": {"name": "r²SCAN", "program": "dft", "known_error": "On insulators without a U in our tests, it told rightly whether a magnet has a net moment or is an antiferromagnet in 124 of 135, missed measured ordered moments by 0.4 μB on average, and gave an order to 9 of 22 that really have none. Its competing phases and elements may have used one too. Put on one zero, their energies agreed within 0.13 meV per atom in nine of ten, but about one magnetic run in fifty ended in another state."}, "notes": ["The moments are spins alone, and a site's is that within a sphere whose radius is about 0.4 of its atom's shortest bond.", "A label such as F1 counts that element's sites, in the structure's order."], "caution": "Some of these results are doubtful; see the notes after them.", "values": {"magnetic_order": "ferromagnetic", "kind_of_order_is_decided_in_this_method": true, "net_moment_μB_per_formula_unit": 1.0, "magnetisation_T": 0.11, "site_moments_μB": {"Cu": 0.43, "F1": 0.03}, "list_of_orders": [{"order": "parallel spins", "energy_meV_per_magnetic_atom": 0}, {"order": "spins opposed in none of the Cu–Cu pairs at 3.26 Å, half at 3.74 Å and none at 5.35 Å", "energy_meV_per_magnetic_atom": 1.2}, {"order": "spins opposed in none of the Cu–Cu pairs at 3.26 Å, half at 3.74 Å and all at 5.35 Å", "energy_meV_per_magnetic_atom": 1.3}, {"order": "spins opposed in none of the Cu–Cu pairs at 3.26 Å and all at 3.74 Å", "energy_meV_per_magnetic_atom": 2.4}, {"order": "spins opposed in all of the Cu–Cu pairs at 3.26 Å", "energy_meV_per_magnetic_atom": 31}]}, "structure": {"cell": {"a": 4.883, "b": 5.352, "c": 8.405}, "sites": [["Cu", "4e", 0, 0, 0.194], ["Al", "2c", 0, 0.5, 0], ["F", "4g", 0.1679, 0.1941, 0], ["F", "8h", 0.2244, 0.6215, 0.152]], "relaxed_in": "r²SCAN", "starting_structure": "a calculated one from the Alexandria database"}, "ground_state": {"method": "r²SCAN", "program": "dft", "energy_above_hull_meV_per_atom": 90}, "notes_on_the_results": {"notes": ["By their coarse meshes of k-points, the list's energies can be several meV off.", "This is the lowest state found from 16 collinear starts. The list's distances and energies, per Cu, are from rougher runs with fewer k-points, on the structure relaxed from parallel spins. With the full k-points, and relaxed only where that promised a gain, the best other state of short period (spins opposed in none of the pairs at 3.26 Å, half at 3.74 Å and all at 5.35 Å) lies 1.3 meV per Cu higher. An order that turns over less often, as with two layers up and two down, or unevenly, as with one spin in four, lies closer to parallel spins, at +1.2 meV per Cu with the full k-points, but isn't counted as the best other state. The list leaves out further states, from +18.7 up.", "Without a U, the gap in r²SCAN of a compound with moments on an open d shell can be several times too narrow."]}}